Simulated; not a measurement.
{"formula": "Ca3Ag2In", "space_group": "P4/mmm", "property": "optical response and colour of a metal", "method": {"name": "r²SCAN", "program": "dft", "known_error": "In our tests on 21 metals, its reflectance near 633 nm missed the measured one by 4 percentage points in the median, but by 19 to 28 in copper, TiN and AuAl₂, and in an earlier test by 38 in VN."}, "notes": ["The spectrum is that of independent particles, without local fields or spin–orbit coupling. The free electrons' damping isn't calculated, but taken as 0.1 eV. The transitions between bands are smeared by 0.1 eV, and their lifetimes, which would smooth peaks and dips, are left out.", "A reflectance is a flat surface's at normal incidence, and the colour is that of its mirror reflection in daylight. They and ε are means over polarisations. The film is free-standing and has that mean ε, and the sunlight is AM1.5G. The sphere is far smaller than the wavelength, and a value for a range is a mean over photon energy. The dip is the lowest clear local minimum from 390 to 750 nm, and its place is only rough.", "r²SCAN puts the filled d bands of Ag too high, so any transitions from them begin too low, in a true metal by some tenths of an eV.", "The lowest plasmon is taken as the first energy at which ε₁ rises through zero with an ε₂ under 2, or under 5 if that zero is sharp. The strongest peak of energy loss can lie far higher. Over 8 eV ε₁ often grazes zero, so the plasmon can be many eV wide, and another zero could have counted. Its energy hasn't been tested against measurement."], "values": {"unscreened_plasma_energy_of_free_electrons_eV": 5.51, "least_unscreened_plasma_energy_over_polarisations_eV": 4.41, "polarisation_of_plasmon_and_onset": "across c", "lowest_plasmon_eV": 10.39, "interband_onset_eV": null, "reflectance_percent": {"450 nm": 49, "550 nm": 50, "633 nm": 64, "650 nm": 66}, "permittivity_at_633_nm": {"ε1": -6.7, "ε2": 6.7}, "dip_in_reflectance": {"wavelength_nm": 420, "reflectance_percent": 47}, "interband_ε2": {"0.5 eV": 46, "0.75 eV": 32, "1 eV": 19, "1.25 eV": 12, "1.5 eV": 7.5, "2 eV": 6.3, "3 eV": 6.5, "5 eV": 3.3}, "plasmonic_quality_−ε1/ε2_at_633_nm": 0.99, "colour_CIELAB": {"L*": 78, "a*": 8, "b*": 4, "C*": 9}, "sunlight_absorbed_by_an_opaque_piece_percent": 31, "daylight_through_a_10_nm_film_percent": 49, "width_of_hyperbolic_range_eV": 0.0, "absorption_of_a_small_sphere_in_water_um2_per_um3": {"400 to 700 nm": 36, "700 to 1350 nm": 5.4}, "mean_interband_ε2_from_800_to_2500_nm": 22}, "structure": {"cell": {"a": 3.654, "c": 11.728}, "sites": [["Ca", "1a", 0, 0, 0], ["Ca", "2g", 0, 0, 0.3208], ["Ag", "2h", 0.5, 0.5, 0.1615], ["In", "1d", 0.5, 0.5, 0.5]], "relaxed_in": "r²SCAN", "starting_structure": "a calculated one from the Alexandria database"}, "ground_state": {"method": "r²SCAN", "program": "dft", "energy_above_hull_meV_per_atom": 22, "magnetic_order": "none"}, "notes_on_the_results": {"notes": ["The free electrons' plasma energy is 5.51 eV (6.0 across c and 4.4 along c). The plasmon is given for light polarised across c, where the crystal conducts best. That polarisation's ε₁ first rises through zero at 4.25 eV, but with an ε₂ of 3.2 that is too damped to count as a plasmon. With such a loss a zero counts only if its width is under a fifth of its energy, and this one's width is 1.31 eV. The lowest zero that is sharp, or has little loss, is the plasmon at 10.39 eV. By axis, the lowest plasmons are: none under 8 eV (a zero at 4.25 eV is too damped) across c and 5.05 eV (a zero at 4.27 eV is too damped) along c.", "Up to 8 eV, the mean ε₂ of the transitions between bands has a local peak of 4.8 at 4.6 eV. For light polarised across c, the ε₂ of the transitions between bands is already over 1 at 0.3 eV, the lowest energy that is looked at, so no onset is given. A clear window, in which it stays under 1 just above the plasmon, is looked for only where the plasmon lies under 5 eV.", "At 633 nm, depending on the polarisation, it reflects 67% across c and 58% along c, a contrast of 8 points by the unrounded values.", "Between 0.5 and 5 eV, a small sphere of it in water absorbs with its most prominent peak at 3.69 eV, where its cross-section for each volume is 107 μm² per μm³ and ε is −2.5 + 3.3i. The sphere's plasmon needs ε₁ near −3.5 and a small ε₂.", "From 5.06 eV to 5.48 eV, ε₁ is negative for one polarisation and positive for another, and that is the widest of several such stretches. But to count as hyperbolic it has to be larger in size than ε₂ in both, and no such range is 0.05 eV wide. Within that stretch it comes nearest at 5.24 eV, where ε is −1.1 + 3.2i across c and 0.43 + 3.2i along c."]}, "run_times": {"this_property": ["r²SCAN single point with independent-particle optics (6 atoms, 392 k-points, 101 bands, k·p interpolation between the k-points): 58 s on 4 vCPUs (Intel Xeon)."]}}